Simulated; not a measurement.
{"formula": "C8H8Br2Pt", "space_group": "P2_1/c", "property": "orbital make-up of the electronic states", "method": {"name": "r²SCAN+rVV10, with Löwdin's projections of the states", "program": "our DFT code", "known_error": "In our tests on 61 crystals, our DFT code and VASP agreed within 0.05 eV on a centre and 1 point on a share nine times in ten, but another choice of orbitals often changes a share by 10 to 60% of itself, and typically moves a centre by 0.1 eV, or by 0.3 for an early metal's d and 0.7 for a metal's p."}, "notes": ["Our DFT code projects the states on free atoms' orbitals, made orthogonal by Löwdin's method, and our own script averages over energy, so counts and shares are approximate.", "A shell's centre is the mean energy of the middle 80% of its filled states, over all its element's atoms, and its marks are the means around their 10% and 90% points. Its count includes its share of the bonds, so a formally empty shell has one too.", "Energies are from the valence-band top, and states are counted down to −12 eV, or −17 for C 2p and Br 4p. A shell may have gaps between its marks, so its centre is a mean and needn't be a level. Weight in a distant band can pull a mark far out, and the centre too.", "The shares of the highest filled and the lowest empty state are means over any states that are degenerate with them. Those within 0.3 eV can differ, since a flatter band nearby can outweigh that state.", "The rest of the states lies in shells that aren't named, such as most elements' outer s, or in no orbital, as between the atoms. Most metals' empty p shells aren't projected on, so their neighbours' counts and shares take in part of that weight.", "These states are calculated without spin–orbit coupling, which would split Br 4p and Pt 5d.", "The remaining notes are on the crystal's structure and ground state.", "In a crystal of molecules, the gap in r²SCAN+rVV10 was typically 35 to 45% narrower than by G₀W₀ in our tests."], "structure": {"cell": {"a": 8, "b": 9.851, "c": 12.789, "beta": 118.25}, "sites": [["Pt", "4e", 0.0621, 0.1915, 0.1598], ["C", "4e", 0.0663, 0.4997, 0.3362], ["C", "4e", 0.0919, 0.5925, 0.2607], ["C", "4e", 0.1812, 0.6993, 0.5144], ["C", "4e", 0.2066, 0.7064, 0.9396], ["C", "4e", 0.2189, 0.0299, 0.9574], ["C", "4e", 0.2714, 0.6675, 0.2985], ["C", "4e", 0.2732, 0.5646, 0.5416], ["C", "4e", 0.3239, 0.737, 0.8818], ["H", "4e", -0.0036, 0.585, 0.1658], ["H", "4e", 0.0479, 0.5742, 0.7053], ["H", "4e", 0.1344, 0.7396, 0.5753], ["H", "4e", 0.1791, 0.6001, 0.949], ["H", "4e", 0.2824, 0.1304, 0.9742], ["H", "4e", 0.3563, 0.6438, 0.255], ["H", "4e", 0.3839, 0.5467, 0.632], ["H", "4e", 0.4522, 0.678, 0.9084], ["Br", "4e", 0.2248, 0.3688, 0.1073], ["Br", "4e", 0.3635, 0.1254, 0.3295]], "relaxed_in": "r²SCAN+rVV10", "starting_structure": "a measured one from the Crystallography Open Database"}, "values": {"filled_shells": {"Pt 5d": {"electrons_per_atom": 8.4, "centre_eV": -2.69, "lower_mark_eV": -5.3, "upper_mark_eV": -0.9}, "C 2p": {"electrons_per_atom": 3.1, "centre_eV": null, "lower_mark_eV": null, "upper_mark_eV": -1.0}, "H 1s": {"electrons_per_atom": 0.7, "centre_eV": -5.86, "lower_mark_eV": -9.7, "upper_mark_eV": -2.7}, "Br 4p": {"electrons_per_atom": 5.4, "centre_eV": -1.4, "lower_mark_eV": -3.6, "upper_mark_eV": -0.4}}, "shares_within_0.3_eV_of_the_valence_band_top_percent": {"C 2p": 58, "Br 4p": 32, "Pt 5d": 6, "H 1s": 3, "the rest": 1}, "shares_within_0.3_eV_of_the_conduction_band_bottom_percent": {"Pt 5d": 37, "C 2p": 29, "Br 4p": 25, "H 1s": 1, "the rest": 8}, "shares_of_the_highest_filled_state_percent": {"C 2p": 59, "Br 4p": 28, "Pt 5d": 9, "H 1s": 3, "the rest": 1}, "shares_of_the_lowest_empty_state_percent": {"Pt 5d": 38, "C 2p": 28, "Br 4p": 25, "H 1s": 2, "the rest": 8}}, "ground_state": {"method": "r²SCAN+rVV10", "program": "our DFT code", "energy_above_hull_meV_per_atom": 185, "magnetic_order": "none"}, "notes_on_the_results": {"notes": ["Part of C 2p lies far down, among the s bands, which pull its lower mark down to −10.9 eV, and can pull its centre too, which comes out at −5.21 eV, so neither is given as a value.", "The remaining notes are on the crystal's structure and ground state.", "Its volume ends 6% smaller than in the measured structure from which it began. The calculation leaves out thermal and zero-point expansion."]}, "run_times": {"this_property": ["Our DFT code, r²SCAN+rVV10 single point with density of states (76 atoms, 36 k-points, 210-point k-mesh for the density of states): 5.0 min on 16 vCPUs (Intel Xeon)."]}}